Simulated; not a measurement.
{"formula": "Cs(NH3)NH2", "space_group": "Pnma", "property": "refractive index and optical absorption", "method": {"name": "r²SCAN by independent particles, moved to HSE06's gap, without excitons, local fields, phonons or spin–orbit coupling", "program": "dft", "known_error": "In our tests on 54 crystals with direct gaps over 1.2 eV, it missed the refractive index measured below the gap by 3% on average, while Abbe numbers were about a quarter too high, and absorption near the edge was often only half the measured."}, "notes": ["The onsets share the error of HSE06's gap. In our tests on 150 semiconductors to which it gave 1 to 4 eV, HSE06 missed the measured gap by 0.3 eV on average, and was up to about 1 eV too narrow in ionic ones.", "The remaining notes are on the crystal's structure and ground state.", "The gap in r²SCAN is typically 20 to 30% too narrow, by our tests."], "caution": "The crystal's structure or ground state is in some doubt; see the notes after the results.", "values": {"refractive_index_at_long_wavelengths": 1.64, "electronic_permittivity": 2.69, "refractive_index_at_589_nm": 1.66, "refractive_index_at_589_nm_by_polarisation": {"along a": 1.64, "along b": 1.7, "along c": 1.65}, "birefringence_at_long_wavelengths": 0.044, "birefringence_at_589_nm": 0.057, "abbe_number": 36, "onset_of_direct_absorption_at_1_per_μm_eV": 4.01, "onset_above_band_gap_eV": 0.08, "onset_of_direct_absorption_at_10_per_μm_eV": 5.57, "direct_absorption_at_589_nm_per_μm": 0, "efficiency_of_an_ideal_solar_cell_0.5_μm_thick_by_direct_absorption_percent": 0.0}, "structure": {"cell": {"a": 7.167, "b": 5.336, "c": 9.915}, "sites": [["Cs", "4c", 0.2205, 0.25, 0.071], ["N", "4c", 0.1426, 0.25, 0.376], ["N", "4c", 0.4945, 0.25, 0.7398], ["H", "4c", 0.1252, 0.25, 0.4784], ["H", "4c", 0.1362, 0.25, 0.756], ["H", "4c", 0.2849, 0.25, 0.3667], ["H", "8d", 0.0488, 0.5933, 0.2928]], "relaxed_in": "r²SCAN", "starting_structure": "a calculated one from the Materials Project"}, "ground_state": {"method": "r²SCAN", "program": "dft", "energy_above_hull_meV_per_atom": 0, "magnetic_order": "none"}, "notes_on_the_results": {"notes": ["Every transition is moved up by 0.80 eV, which makes the least direct gap 3.95 eV, as in HSE06. That is also its band gap, to within 0.02 eV.", "The transition across r²SCAN's least direct gap, at Γ, is allowed: its Kane energy 2|p|²/m is 1.18 eV, as a mean over polarisations (0.00 along a, 3.5 along b and 0.00 along c).", "Some polarisation reaches 1 per μm at 3.96 eV, and at 5.40 eV all of them do, a spread of 1.44 eV. By axis, it is first reached at 5.40 eV along a, 3.96 eV along b and 5.10 eV along c.", "Up to 11 eV, the mean ε₂, smoothed, has peaks of 1.2 at 6.2 eV and 2.7 at 8.0 eV.", "The remaining notes are on the crystal's structure and ground state.", "Learned potentials relaxed some other structures of this formula and put them higher, and DFT didn't calculate them, so one may still be lower."]}, "run_times": {"this_property": ["HSE06 single point with band energies (32 atoms, 18 k-points, bands at 8 k-points): 15 s on 16 vCPUs (AMD EPYC).", "r²SCAN single point with independent-particle optics, 2 runs (32 atoms, 48 k-points): 21 s (1 k-point for the optics, 48 empty bands) and 7.0 min (86 empty bands) on 4 vCPUs (AMD EPYC).", "Together these used 34 vCPU-minutes."]}}